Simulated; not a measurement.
{"material": "amorphous Sc₂O₃ on InP", "family": "amorphous insulators on silicon, germanium and other cubic channels", "design": {"channel": "InP", "host": "Sc", "guest": "Sc", "share": 0.4, "nitrogen": 0}, "what": "band alignment of amorphous Sc₂O₃ and InP(001), as the mean of 10 stacks", "method": "A stack is periodic, with two abrupt interfaces on InP(001), and has no native oxide, interlayer or hydrogen. No fixed charge is added. Both of the channel's faces end in In. The insulator has just enough extra anions to take the electrons of the faces' cut bonds. The insulator was melted and quenched between the faces by the learned potential PET-MAD, with every mass set to 25 u, under restraints that keep the channel whole, its back bonds free of anions, the anions apart and the film unpolarised. Then r²SCAN relaxed it for up to about eight steps at one k-point, with the channel's inner planes held, and lined up the two sides by the potentials at their atoms. The insulator's edges are medians over 5 cells of the glass alone, which PET-MAD quenched and r²SCAN relaxed. They are from PBE0 with 1/ε∞ of exact exchange, in one snapshot of PET-MAD's zero-point and 300 K vibrations. The channel's edges are HSE06's at r²SCAN's lattice, with the valence edge raised as spin–orbit coupling raises r²SCAN's. The code is our DFT code, but for the channel's lattice and spin–orbit shift and the glass's ε∞, which are VASP's. VASP is version 6.6.1, in our patched build r9 for the channel, and our patched build r10 for the permittivity. Stacks and cells of the glass are tested by their structures, with limits of our own, and those that fail are left out of the means. A stack fails if no chain of bonds leads through its insulator, if it holds a molecule of N₂, or if it partly crystallised. A cell of the glass fails for either of the last two reasons, and also counts as partly crystallised if neighbouring cations' bond-order vectors q₆ overlap by over 0.5 on average. One with a bond between two anions is also run in r²SCAN on 2×2×2 k-points, and fails unless it has a gap of at least 0.5 eV there. Any that fail several tests are counted under only one. The method's own check against measurements was made without these tests. In 1 of the 5 cells of the glass that count, the conduction edge passes over a different number of empty levels in the snapshot than at rest, so its shift with the vibrations is partly a change of level. PET-MAD gives forces in two ways, as the gradient of its energy and by a quicker direct prediction, which needn't agree with it. The glass alone was quenched with the gradient. The stacks, and the glasses in the method's own check against measurements, were quenched with the direct forces. On average, the middles of the stacks' films are 86% as dense as the glass. The optical permittivity is from r²SCAN in VASP.", "check_against_measurements": {"summary": "This method failed its check, against internal photoemission from one group on 12 channels and photoemission from seven groups on silicon. Between channels, a change in the insulator's conduction edge over the channel's valence edge was 0.68 eV off (root mean square), where 0.5 was allowed and predicting no change gives 0.70. A change of insulator was 0.69 eV off for electrons, against 0.64, and 0.87 for holes, against 0.92. Without silica, both were about twice as far off as predicting no change. Against internal photoemission, the conduction edges of insulators other than silica lay 0.5 eV too low on silicon, on average, and 0.5 eV too high on germanium. Barriers for holes were 0.7 eV too high on average, and Al₂O₃'s and HfO₂'s on silicon 0.9 to 2.3 eV too high. Nine of the alloy channels weren't compared, SiGe among them. The channel's gap, which the barrier for electrons subtracts, is unchecked, as are the density, the permittivity and the bonds.", "properties": {}}, "caveats": ["The potential feels no long-range field, and it sets where the ions near the interface end up, and so the interface's dipole. Melting eight pairs again in r²SCAN moved their mean barriers by up to 0.7 eV, and the standard errors leave that out.", "A stack has a gap if r²SCAN gives it over 0.3 eV at its one k-point. The others are averaged in, and the mean is unsound if they are the majority.", "By our own rule, a cell is partly crystallised if its cations' strongest Bragg peak is over half a perfect crystal's. Glassy ones have 0.15 to 0.4 of it, and some lie between.", "The hybrid's gaps of these glasses can miss those of real films by about 2 eV either way. Silica's is 9.9 eV against a measured 8.9 (Afanas'ev and Stesmans, 2000)."], "percent_of_stacks_with_a_gap": 100.0, "channel_gap_ev": 1.329, "values": {"electron_barrier_ev": 2.578, "hole_barrier_ev": 1.894, "insulator_gap_ev": 5.801, "density_g_cm3": 3.718, "optical_permittivity": 4.258}, "standard_errors_of_sampling": {"electron_barrier_ev": 0.128, "hole_barrier_ev": 0.099, "insulator_gap_ev": 0.154, "density_g_cm3": 0.042, "optical_permittivity": 0.049}, "standard_deviation_between_stacks_ev": 0.234, "with_the_glass_edges_from": {"r2scan": {"electron_barrier_ev": 1.993, "hole_barrier_ev": 0.997}, "hse06": {"electron_barrier_ev": 2.49, "hole_barrier_ev": 1.665}, "dielectric_dependent_pbe0_at_rest": {"electron_barrier_ev": 2.814, "hole_barrier_ev": 1.988}}, "tests_of_the_structures": {"stacks": {"calculated": 10, "passed": 10}, "cells_of_the_glass": {"calculated": 6, "passed": 5, "partly_crystallised": 1}}, "definitions": "The barrier for holes is the channel's valence edge less the insulator's, and that for electrons is the insulator's conduction edge less the channel's. By our own rule, the glass's valence edge passes over one filled level for every 20 anions, which in oxides usually puts it 0.2 to 0.7 eV under the highest, and with nitrogen can put it further. Its conduction edge passes over up to as many empty levels that are spread over fewer than ten atoms.", "run_times": ["r²SCAN and HSE06 on the channel's crystal in our DFT code (8 atoms): 28 s on 16 vCPUs (AMD EPYC).", "melt and quench of the insulator on the channel with PET-MAD, 10 runs (245 atoms): 768 to 1,720 s each on 16 vCPUs (AMD EPYC, Intel Xeon).", "r²SCAN relaxation of the stack in our DFT code, 10 runs (245 atoms): 176 to 704 s each on 16 vCPUs (AMD EPYC, Intel Xeon).", "melt, quench and vibrations of the glass with PET-MAD, on its energy's gradient, 6 runs (105 atoms): 5,042 to 5,521 s each on 4 vCPUs (AMD EPYC).", "r²SCAN relaxation of the glass in our DFT code, 6 runs (105 atoms): 100 to 505 s each on 16 vCPUs (AMD EPYC, Intel Xeon).", "levels of the glass in our DFT code, once with HSE06 and twice with dielectric-dependent PBE0, 6 runs (105 atoms): 187 to 273 s each on 16 vCPUs (AMD EPYC)."]}